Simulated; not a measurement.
{"formula": "Ba2Sn(OH)8", "space_group": "P2_1/c", "property": "relaxed structure and formation energy", "method": {"name": "r²SCAN", "program": "dft", "known_error": "On oxides and halides in our tests, it missed measured formation enthalpies by 0.07 eV per atom and volumes by 1% on average. Its competing phases and elements may have used any of our builds. Put on one zero, their energies agreed within 0.13 meV per atom in nine of ten, but about one magnetic run in fifty ended in another state."}, "notes": ["A learned potential took the relaxation's first steps, and DFT finished it. No distortion of lower symmetry was looked for, except any that an order of spins or orbitals brings, so the crystal may be unstable against one.", "The values with spin–orbit coupling rest on a further run, with no atom moved. All the others leave it out.", "The hull is built from a list of measured and predicted phases of these elements, in the same method. Most of those were relaxed by a learned potential and then loosely by DFT, which in a few left the potential's cell as it was.", "The formation energy leaves out zero-point energy, which matters with so much hydrogen.", "A label such as O1 counts that element's sites, in the structure's order.", "The formation energy is relative to bcc Ba, grey Sn, O₂ molecules and H₂ molecules.", "Our list of phases has no other structure of this formula, so none was compared.", "The gap in r²SCAN is typically 20 to 30% too narrow, by our tests."], "structure": {"cell": {"a": 6.2, "b": 11.427, "c": 6.462, "beta": 113.88}, "sites": [["Ba", "4e", 0.2751, 0.131, 0.6078], ["Sn", "2a", 0, 0, 0], ["O", "4e", 0.0056, 0.1666, 0.8725], ["O", "4e", 0.1158, 0.5593, 0.2618], ["O", "4e", 0.3448, 0.0313, 0.2314], ["O", "4e", 0.4218, 0.7285, 0.4592], ["H", "4e", 0.1492, 0.6947, 0.7321], ["H", "4e", 0.2309, 0.6238, 0.3343], ["H", "4e", 0.3448, 0.7425, 0.0522], ["H", "4e", 0.4171, 0.0856, 0.1634]], "relaxed_in": "r²SCAN", "before_relaxation": {"source": "a guess, made by putting other elements into another crystal's structure, and relaxing or resizing it with learned potentials", "space_group": "P2_1/c", "cell": {"a": 6.243, "b": 11.532, "c": 6.414, "beta": 113.47}, "sites": [["Ba", "4e", 0.2701, 0.1327, 0.6038], ["Sn", "2a", 0, 0, 0], ["O", "4e", 0.0031, 0.166, 0.8711], ["O", "4e", 0.1165, 0.5576, 0.2603], ["O", "4e", 0.3417, 0.0303, 0.231], ["O", "4e", 0.4287, 0.7226, 0.4529], ["H", "4e", 0.1524, 0.6935, 0.7267], ["H", "4e", 0.2335, 0.6203, 0.3328], ["H", "4e", 0.3556, 0.7465, 0.0483], ["H", "4e", 0.4116, 0.0828, 0.1578]]}}, "values": {"formation_energy_eV_per_atom": -1.685, "energy_above_hull_meV_per_atom": 0, "cohesive_energy_eV_per_atom": 4.25, "band_gap_eV": 4.51, "gap_is_direct": true, "least_direct_gap_eV": 4.51, "density_g_per_cm3": 4.2, "volume_Å3_per_atom": 11.02, "magnetic_order": "none", "formation_energy_with_spin_orbit_eV_per_atom": -1.684, "band_gap_with_spin_orbit_eV": 4.5, "least_direct_gap_with_spin_orbit_eV": 4.5, "dimensions_of_bonding": 3, "is_polar": false, "nearest_neighbours_Å": {"O–H": 0.97, "Sn–O": 2.06, "Ba–O": 2.64}, "neighbours": {"Ba": "8 O at 2.64 to 2.90 Å [distorted BaO₈ triangular dodecahedron]", "Sn": "6 O (2 at 2.06 and 4 at 2.08 Å) [SnO₆ octahedron, angles 86 to 94°]", "O1, O2 and O3": "1 H at 0.97 to 1.00 Å, 1 Sn at 2.06 to 2.08 Å and 2 Ba at 2.74 to 2.90 Å", "O4": "1 H at 0.97 Å and 2 Ba at 2.64 and 2.89 Å (Ba–O–Ba 100°)", "H1": "1 O at 0.98 Å, facing 1 O at 1.94 Å (O–H···O 169°)", "H2": "1 O at 1.00 Å, facing 1 O at 1.65 Å (O–H···O 179°)", "H3": "1 O at 0.97 Å, facing 1 O at 2.48 Å (O–H···O 139°)", "H4": "1 O at 0.97 Å, facing 1 O at 2.22 Å (O–H···O 172°)"}, "shortest_distances_of_other_pairs_Å": {"Ba–Sn": 3.88}, "lowest_mixture_of_other_formulas": [{"formula": "BaSn(OH)6", "space_group": "P2_1/c", "share_of_atoms": 0.737, "formation_energy_eV_per_atom": -1.582, "structure_is_from": "the Materials Project"}, {"formula": "Ba(OH)2", "space_group": "P2_1/c", "share_of_atoms": 0.263, "formation_energy_eV_per_atom": -1.939, "structure_is_from": "the Materials Project"}], "energy_above_that_mixture_meV_per_atom": -9}, "notes_on_the_results": {"notes": ["Through its 8 O, Ba shares edges with 4 Ba and 2 Sn, and corners with 2 Sn. Through its 6 O, Sn shares edges with 4 Ba, and corners with 4 Ba.", "The relaxed crystal is itself among the listed phases, one built by analogy with a form of Sr₂SnO₈H₈.", "No moments survive from a start with parallel spins.", "The band gap is direct, at Γ."]}, "run_times": {"relaxation_and_ground_state": ["The learned potential PET-MAD, first guess at the structure, which DFT may not use (38 atoms): 11 s on 4 vCPUs (Intel Xeon).", "r²SCAN single point, 2 runs (38 atoms): 22 s (24 k-points, spin-polarised) and 23 s (96 k-points) on 16 vCPUs (Intel Xeon).", "r²SCAN single point (38 atoms, 18 k-points): 12 s on 4 vCPUs (Intel Xeon).", "r²SCAN relaxation (38 atoms, 24 k-points, 6 steps): 16 s on 16 vCPUs (Intel Xeon).", "r²SCAN single point with band energies, 2 runs (38 atoms, 24 k-points): 21 s (bands at 11 k-points) and 24 s (bands at 80 k-points) on 16 vCPUs (Intel Xeon).", "r²SCAN+SOC single point with band energies (38 atoms, 18 k-points, bands at 13 k-points): 42 s on 16 vCPUs (Intel Xeon).", "Together these used 41 vCPU-minutes."]}}